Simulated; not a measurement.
{"formula": "Cu2VO4(OH)", "space_group": "P2_12_12_1", "property": "magnetic ground state among collinear orders", "method": {"name": "r²SCAN", "program": "dft", "known_error": "On insulators without a U in our tests, it told rightly whether a magnet has a net moment or is an antiferromagnet in 124 of 135, missed measured ordered moments by 0.4 μB on average, and gave an order to 9 of 22 that really have none. Its competing phases and elements may have used any of our builds. Put on one zero, their energies agreed within 0.13 meV per atom in nine of ten, but about one magnetic run in fifty ended in another state."}, "notes": ["The moments are spins alone, and a site's is that within a sphere whose radius is about 0.4 of its atom's shortest bond.", "A label such as Cu1 counts that element's sites, in the structure's order."], "caution": "Some of these results are doubtful; see the notes after them.", "structure": {"cell": {"a": 6.086, "b": 8.491, "c": 14.958}, "sites": [["Cu", "4a", 0.0363, 0.1171, 0.1398], ["Cu", "4a", 0.0461, 0.3787, 0.8658], ["Cu", "4a", 0.1723, 0.1669, 0.5721], ["Cu", "4a", 0.2237, 0.8987, 0.2857], ["V", "4a", 0.1971, 0.5632, 0.5802], ["V", "4a", 0.2205, 0.2795, 0.3457], ["O", "4a", 0.0158, 0.8943, 0.1787], ["O", "4a", 0.0504, 0.1486, 0.8808], ["O", "4a", 0.0395, 0.6043, 0.8325], ["O", "4a", 0.0771, 0.3399, 0.1216], ["O", "4a", 0.2003, 0.5734, 0.4689], ["O", "4a", 0.2156, 0.2108, 0.4497], ["O", "4a", 0.2094, 0.9383, 0.5625], ["O", "4a", 0.2086, 0.3719, 0.616], ["O", "4a", 0.2185, 0.6721, 0.2861], ["O", "4a", 0.2388, 0.1219, 0.2753], ["H", "4a", 0.234, 0.6363, 0.223], ["H", "4a", 0.277, 0.1021, 0.0018]], "relaxed_in": "r²SCAN", "starting_structure": "a measured one from the Crystallography Open Database"}, "values": {"magnetic_order": "antiferromagnetic", "kind_of_order_is_decided_in_this_method": true, "net_moment_μB_per_formula_unit": 0.0, "site_moments_μB": {"Cu1": [0.67, -0.67], "Cu2": [0.67, -0.67], "Cu3": [0.66, -0.66], "Cu4": [0.67, -0.67], "O1": [0.1, -0.1], "O3": [0.11, -0.11], "O4": [0.05, -0.05], "O6": [0.05, -0.05], "O8": [0.06, -0.06], "O9": [0.04, -0.04], "O10": [0.06, -0.06]}, "list_of_orders": [{"order": "the ground state's order (spins opposed in none of the Cu2–Cu3 pairs at 2.95 Å, all of the Cu2–Cu4 pairs at 2.97 Å, none of the Cu1–Cu4 pairs at 3.08 Å and all of the Cu3–Cu3 pairs at 3.98 Å)", "energy_meV_per_magnetic_atom": -9.2}, {"order": "spins opposed in none of the Cu2–Cu3 pairs at 2.95 Å, all of the Cu2–Cu4 pairs at 2.97 Å, none of the Cu1–Cu4 pairs at 3.08 Å and none of the Cu3–Cu3 pairs at 3.98 Å", "energy_meV_per_magnetic_atom": -8.6}, {"order": "spins opposed in none of the Cu2–Cu3 pairs at 2.95 Å, all of the Cu2–Cu4 pairs at 2.97 Å, half of the Cu1–Cu4 pairs at 3.08 Å and all of the Cu3–Cu3 pairs at 3.98 Å", "energy_meV_per_magnetic_atom": -8.5}, {"order": "spins opposed in all of the Cu2–Cu3 pairs at 2.95 Å, all of the Cu2–Cu4 pairs at 2.97 Å, none of the Cu1–Cu4 pairs at 3.08 Å and all of the Cu3–Cu3 pairs at 3.98 Å", "energy_meV_per_magnetic_atom": -4.6}, {"order": "parallel spins", "energy_meV_per_magnetic_atom": 0}]}, "ground_state": {"method": "r²SCAN", "program": "dft", "energy_above_hull_meV_per_atom": 0}, "notes_on_the_results": {"notes": ["By their coarse meshes of k-points, the list's energies can be several meV off.", "Spins are parallel out to 2.94 Å, and opposed in all of the Cu1–Cu2 pairs at 2.99 Å and in all of the Cu2–Cu4 pairs at 2.99 Å.", "This is the lowest state found from 91 collinear starts. The list's distances and energies, per Cu, are from rougher runs with fewer k-points, on the structure relaxed from parallel spins. With the two compared states relaxed and with the full k-points, this state lies 10.5 meV per Cu below parallel spins. The list leaves out further states, from −8.4 up.", "Without a U, the gap in r²SCAN of a compound with moments on an open d shell can be several times too narrow."]}}